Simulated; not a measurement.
{"formula": "Ti6IrGe2", "space_group": "P-62m", "property": "electric field gradients and quadrupole couplings", "method": {"name": "r²SCAN", "program": "dft", "known_error": "These runs use the DFT code's usual PAW data, as the ground state did."}, "notes": ["The gradients are for atoms at rest. Vzz is the tensor's principal value of largest size. A coupling is the size of eQVzz/h, for the isotope's tabulated quadrupole moment Q (Stone, IAEA, INDC(NDS)-0833, 2021). A site's number counts its element's sites in the structure's order.", "Spin–orbit coupling is left out, which can move the gradients at and beside Ir. In our tests it moved some heavy elements' by next to nothing, and Bi's in Bi₂Se₃ by over half.", "The remaining notes are on the crystal's structure and ground state.", "r²SCAN can give a metal moments that are too large, or that the real one lacks, and can choose the wrong order."], "caution": "Some of these results are doubtful; see the notes after them.", "values": {"sites": {"Ti1": {"Vzz_1e21_V_per_m2": 2.76, "asymmetry": 0.24, "isotope": "49Ti", "quadrupole_coupling_size_MHz": 16.5, "highest_NQR_line_MHz": 3.52}, "Ti2": {"Vzz_1e21_V_per_m2": 2.29, "asymmetry": 0.59, "isotope": "49Ti", "quadrupole_coupling_size_MHz": 13.7, "highest_NQR_line_MHz": 2.83}, "Ir": {"Vzz_1e21_V_per_m2": 47.9, "asymmetry": 0.0, "Vzz_axis": "along c", "isotope": "191Ir", "quadrupole_coupling_size_MHz": 945, "highest_NQR_line_MHz": 472}, "Ge": {"Vzz_1e21_V_per_m2": 10.1, "asymmetry": 0.03, "isotope": "73Ge", "quadrupole_coupling_size_MHz": 47.7, "highest_NQR_line_MHz": 7.95}}}, "structure": {"cell": {"a": 7.221, "c": 3.266}, "sites": [["Ti", "3f", 0.4058, 0, 0], ["Ti", "3g", 0.7356, 0, 0.5], ["Ir", "1a", 0, 0, 0], ["Ge", "2d", "1/3", "2/3", 0.5]], "relaxed_in": "r²SCAN", "starting_structure": "a guess, made by putting other elements into a known structure and scaling its cell"}, "ground_state": {"method": "r²SCAN", "program": "dft", "energy_above_hull_meV_per_atom": 67, "magnetic_order": "antiferromagnetic"}, "notes_on_the_results": {"notes": ["By Löwdin's projections in the DFT code, Ir's d orbitals hold 7.94 electrons, and dxy + dx²−y² − (dxz + dyz)/2 − dz² is +0.02, with z along the axis of Vzz. These counts move charge from anions to cations, so they compare only between sites with like neighbours, and to about 0.03 electron. A positive imbalance makes Vzz more positive, but uneven p orbitals, which aren't counted, often outweigh it.", "The gradient at Ir is less sure than the known error says.", "At Ti1, Ti2 and Ge, a coarser mesh of k-points may change the gradient by up to a quarter, or by 0.04 × 10²¹ V/m² where it is small.", "The gradients are those of the magnetic state, whose order, uneven filling of the orbitals or slight distortion can give a site a gradient or an asymmetry that the structure's symmetry forbids. Where it makes a site's atoms differ, the largest is given. Vzz runs from +2.63 to +2.76 at Ti1. An NQR line leaves out the hyperfine field of that order, which would split it."]}, "run_times": {"this_property": ["r²SCAN single point with electric field gradients (18 atoms, 672 k-points, spin-polarised): 4.2 min on 16 vCPUs (Intel Xeon).", "r²SCAN single point with electric field gradients on a coarser k-mesh as a check (18 atoms, 300 k-points, spin-polarised): 3.4 min on 16 vCPUs (Intel Xeon).", "r²SCAN single point (18 atoms, 392 k-points, spin-polarised): 2.1 min on 16 vCPUs (AMD EPYC).", "Together these used 2.6 vCPU-hours."]}}